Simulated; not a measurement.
{"formula": "Sr2CoReO6", "space_group": "R-3", "property": "phonon spectrum", "method": {"name": "harmonic phonons by finite displacements in r²SCAN+U", "program": "The DFT code for the forces and phonopy 4.13 for the interpolation, with our own scripts for the force constants and sums", "known_error": "In our tests on crystals that r²SCAN makes magnetic metals, the highest optical frequency at Γ, without any longitudinal shift, was typically 4% from the measured one and at worst 19% (12 crystals), but it gave a stable ferromagnet (hcp Co) a large imaginary mode in two programs."}, "notes": ["The force constants are from frozen waves at 8 distinct wavevectors, on a superlattice that is at least 11 Å across. The softest waves were calculated again with more k-points.", "Its magnetic state has less symmetry than its space group, as has any distortion that comes with it, which can split modes, and where it makes two kinds of one named point, the softer is listed.", "The electrons are smeared by 0.15 eV, which weakens any anomaly that comes from the Fermi surface.", "The sums over the modes are given whether or not the crystal survives to each temperature, and leave out anharmonicity, thermal expansion, the electrons' part and the spins' part.", "The forces are those of its calculated ferrimagnetic order at 0 K.", "The k-points can move a metal's low modes far: in our tests a denser mesh raised one by half in one metal, and made a large imaginary one real in another.", "An instability that the Fermi surface causes between the calculated wavevectors could be missed, as could a weak one to a uniform strain.", "The Debye temperature is that of a Debye spectrum with the same mean frequency, and can lie far from the usual one, which rests on the sound waves.", "Wavevectors q are in the reciprocal axes of the conventional cell.", "The values leave out spin–orbit coupling.", "The remaining notes are on the crystal's structure and ground state.", "The magnetic orders were compared without spin–orbit coupling, which is strong on Re, and can change which is lowest.", "r²SCAN+U can choose the wrong magnetic order, or give one to a crystal that really has none.", "With a U, an order of the d orbitals can distort a crystal far more than it really does."], "caution": "Some of these results are doubtful; see the notes after them.", "values": {"has_imaginary_modes": false, "highest_frequency_cm-1": 807, "optical_frequencies_at_gamma_cm-1": [40, 40, 119, 126, 142, 142, 144, 145, 179, 214, 224, 224, 258, 258, 295, 303, 331, 331, 353, 353, 382, 433, 433, 607, 633, 633, 807], "frequencies_at_zone_boundary_cm-1": {"q = (0, 1/2, 1)": [50, 83, 86, 91, 98, 114, 121, 132, 134, 139, 147, 210, 217, 227, 234, 258, 260, 283, 301, 349, 354, 380, 388, 430, 447, 553, 611, 624, 632, 720], "q = (1/2, 0, 1/2)": [63, 83, 85, 101, 103, 111, 127, 136, 151, 154, 168, 199, 213, 219, 224, 241, 266, 300, 331, 354, 356, 408, 424, 433, 543, 549, 566, 579, 677, 754], "q = (0, 0, 3/2)": [77, 78, 93, 97, 97, 104, 156, 157, 161, 161, 163, 203, 219, 219, 237, 264, 284, 284, 351, 351, 394, 394, 398, 400, 552, 552, 562, 562, 662, 748]}, "dispersion_cm-1": {"(ζ, 0, 0)": {"ζ = 0": [0, 0, 0, 40, 40, 119, 126, 142, 142, 144, 145, 179, 214, 224, 224, 258, 258, 295, 303, 331, 331, 353, 353, 382, 433, 433, 607, 633, 633, 807], "ζ = 3/4*": [40, 80, 91, 100, 111, 114, 122, 140, 142, 151, 158, 204, 211, 226, 231, 263, 283, 292, 329, 337, 359, 392, 408, 424, 449, 521, 537, 620, 627, 739], "ζ = 3/2": [50, 83, 86, 91, 98, 114, 121, 132, 134, 139, 147, 210, 217, 227, 234, 258, 260, 283, 301, 349, 354, 380, 388, 430, 447, 553, 611, 624, 632, 720]}, "(ζ, ζ, 0)": {"ζ = 0": [0, 0, 0, 40, 40, 119, 126, 142, 142, 144, 145, 179, 214, 224, 224, 258, 258, 295, 303, 331, 331, 353, 353, 382, 433, 433, 607, 633, 633, 807], "ζ = 1/3*": [65, 82, 91, 95, 104, 111, 125, 141, 144, 160, 179, 207, 208, 216, 242, 253, 279, 304, 330, 357, 361, 384, 430, 439, 465, 505, 598, 642, 663, 739], "ζ = 1/2": [51, 83, 87, 91, 98, 113, 121, 134, 134, 139, 147, 210, 217, 227, 234, 258, 260, 282, 301, 349, 354, 379, 388, 430, 448, 554, 611, 624, 632, 720]}, "(0, 0, ζ)": {"ζ = 0": [0, 0, 0, 40, 40, 119, 126, 142, 142, 144, 145, 179, 214, 224, 224, 258, 258, 295, 303, 331, 331, 353, 353, 382, 433, 433, 607, 633, 633, 807], "ζ = 3/4*": [53, 53, 94, 94, 99, 112, 121, 143, 144, 149, 149, 192, 222, 222, 226, 274, 274, 288, 329, 329, 342, 397, 409, 409, 444, 444, 622, 622, 627, 784], "ζ = 3/2": [77, 78, 93, 97, 97, 104, 156, 157, 161, 161, 163, 203, 219, 219, 237, 264, 284, 284, 351, 351, 394, 394, 398, 400, 552, 552, 562, 562, 662, 748]}}, "density_of_states": {"bin_width_cm-1": 50, "percent_of_modes": [1, 11, 18, 7, 13, 8, 7, 8, 8, 2, 2, 3, 6, 2, 2, 1, 0]}, "mean_frequency_cm-1": 293, "mean_frequency_by_element_cm-1": {"Sr": 120, "Co": 206, "Re": 196, "O": 381}, "debye_temperature_of_the_mean_frequency_K": 562, "widest_gap_cm-1": 35, "branch_groups": [{"branches": 29, "range_cm-1": [0, 683], "kinetic_energy_percent": {"O": 59, "Sr": 21, "Co": 10, "Re": 10}}, {"branches": 1, "range_cm-1": [718, 807], "kinetic_energy_percent": {"O": 96}}], "zero_point_energy_meV_per_atom": 54.4, "vibrational_free_energy_meV_per_atom": {"50 K": 54, "100 K": 52, "200 K": 39, "298 K": 18, "600 K": -85, "1000 K": -279}, "vibrational_entropy_J_per_K_mol_atoms": {"50 K": 2.2, "100 K": 7.2, "200 K": 16.9, "298 K": 24.5, "600 K": 40.1, "1000 K": 52.4}, "isochoric_heat_capacity_J_per_K_mol_atoms": {"50 K": 4.5, "100 K": 10.4, "200 K": 17.3, "298 K": 20.5, "600 K": 23.6, "1000 K": 24.4}, "isochoric_specific_heat_at_298_K_J_per_g_K": 0.398, "mean_on_site_force_constant_N_per_m": {"Sr": 89, "Co": 157, "Re": 662, "O": 168}, "rms_displacement_along_one_axis_at_298_K_Å": null, "rms_displacement_along_one_axis_at_0_K_Å": null, "rms_displacement_by_axis_at_298_K_Å": null}, "structure": {"cell": {"a": 5.625, "c": 13.525}, "sites": [["Sr", "6c", 0, 0, 0.2504], ["Co", "3a", 0, 0, 0], ["Re", "3b", 0, 0, 0.5], ["O", "18f", 0.0135, 0.4615, 0.2465]], "relaxed_in": "r²SCAN+U (U = 2.3 eV on Co)", "starting_structure": "a measured one from the Crystallography Open Database"}, "ground_state": {"method": "r²SCAN+U", "program": "dft", "energy_above_hull_meV_per_atom": 0, "magnetic_order": "ferrimagnetic"}, "notes_on_the_results": {"notes": ["No mode is imaginary at the wavevectors that were calculated. Between them the interpolation dips to 17i cm⁻¹ in a few modes, which is probably its own error. Calculated directly at q = (3/8, −1/4, 1/4), where it gave 16i, the lowest mode is 58 cm⁻¹.", "The zone's boundary is listed only where a wave doubles the cell. The softest mode there has 61% of its kinetic energy on O and 39% on Sr. O moves furthest.", "The displacements are unsettled and may be far off, and the sums at 50 to 200 K are less sure than the rest, since they rest on the longest waves, which the interpolation makes too soft.", "It's calculated as a metal, without LO–TO splitting, so if the real crystal has a gap, the top of each band of modes may be too low.", "Its d or f orbitals are ordered, and how its modes split depends on which of their states the search found.", "The dispersion's lines are in the reciprocal axes of the conventional cell, and run from Γ up to the wave that doubles the primitive cell. A point with * is interpolated, which is least sure for the lowest branches, and can make a real mode imaginary. The moments make some equivalent directions unlike. Each line is only one of those, and its indices don't say which. Here the interpolation may well make the lowest modes too soft.", "The remaining notes are on the crystal's structure and ground state.", "The crystal's relaxation began in space group I4/m with 10 atoms in the primitive cell, and didn't keep that symmetry.", "The lowest calculated mixture of competing phases rests on the fitted energy of Co, with which that metal's compounds are usually off by 0.1 eV for each of its atoms, and seldom by over 0.3. Alloys and other metal-rich compounds of Co are left out in r²SCAN+U, and one of them might lower the mixture.", "The crystal comes out as a metal with its U, which suits insulators: a U favours moments, and an order of charges or orbitals that would open a gap can be missed.", "Spin–orbit coupling takes the ground state's density of states at the Fermi level from 0.11 to 0.15 per eV per atom."]}, "run_times": {"this_property": ["r²SCAN+U single point, 204 runs (spin-polarised): from 36 s (10 atoms, 8×8×8 k-mesh) to 12 min (80 atoms, 72 k-points) on 16 vCPUs, summing to 10 h.", "phonopy, phonon spectrum and thermal properties from given force constants (10 atoms): 2 s on 4 vCPUs (AMD EPYC).", "phonopy, phonon density of states from given force constants (10 atoms): 2 s on 4 vCPUs (AMD EPYC).", "phonopy, phonon dispersion from given force constants (10 atoms): 2 s on 4 vCPUs (AMD EPYC).", "Together these used 161 vCPU-hours."]}}